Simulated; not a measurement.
{"formula": "C14H8MnN8", "space_group": "C2/c", "property": "refractive index and optical absorption", "method": {"name": "r²SCAN+rVV10 by independent particles, moved to HSE06's gap, without excitons, local fields, phonons or spin–orbit coupling", "program": "dft", "known_error": "We have no test on magnets, and in our tests on 54 other crystals with direct gaps over 1.2 eV, it missed the refractive index measured below the gap by 3% on average."}, "notes": ["The onsets share the error of HSE06's gap. We have no test on such magnets, and in our tests on 44 magnetic insulators of 3d metals HSE06 missed the measured gap by 0.7 eV on average.", "Coordinates of k are in the reciprocal axes of the conventional cell.", "The remaining notes are on the crystal's structure and ground state.", "Without a U, the gap in r²SCAN+rVV10 of a compound with moments on an open d shell can be several times too narrow.", "r²SCAN+rVV10 can choose the wrong magnetic order, or give one to a crystal that really has none."], "caution": "Some of these results are doubtful; see the notes after them.", "structure": {"cell": {"a": 6.651, "b": 17.152, "c": 12.36, "beta": 89}, "sites": [["Mn", "4e", 0, 0.1266, 0.25], ["C", "8f", 0.0578, 0.2069, 0.6036], ["C", "8f", 0.0935, 0.303, 0.2814], ["C", "8f", 0.1347, 0.134, 0.6286], ["C", "8f", 0.1624, 0.2721, 0.6377], ["C", "8f", 0.1906, 0.3712, 0.3124], ["C", "8f", 0.2471, 0.5001, 0.1038], ["C", "8f", 0.2329, 0.4125, 0.965], ["N", "8f", 0.1636, 0.4439, 0.0526], ["N", "8f", 0.1668, 0.2325, 0.3077], ["N", "8f", 0.2173, 0.1215, 0.1132], ["N", "8f", 0.1897, 0.0498, 0.3415], ["H", "8f", 0.0791, 0.2137, 0.9415], ["H", "8f", 0.0598, 0.0811, 0.6038], ["H", "8f", 0.1091, 0.3305, 0.6209], ["H", "8f", 0.1317, 0.4278, 0.2916]], "relaxed_in": "r²SCAN+rVV10", "starting_structure": "a measured one from the Crystallography Open Database"}, "values": {"refractive_index_at_long_wavelengths": 1.77, "electronic_permittivity": 3.13, "refractive_index_at_589_nm": 1.81, "refractive_index_at_589_nm_by_polarisation": {"at 44° from a": 1.64, "along b": 1.85, "at 43° from c": 1.92}, "birefringence_at_long_wavelengths": 0.253, "birefringence_at_589_nm": 0.284, "abbe_number": 26, "onset_of_direct_absorption_at_1_per_μm_eV": 4.58, "onset_above_band_gap_eV": 1.4, "onset_of_direct_absorption_at_10_per_μm_eV": 4.98, "direct_absorption_at_589_nm_per_μm": 0, "efficiency_of_an_ideal_solar_cell_0.5_μm_thick_by_direct_absorption_percent": 0.3}, "ground_state": {"method": "r²SCAN+rVV10", "program": "dft", "energy_above_hull_meV_per_atom": 252, "magnetic_order": "antiferromagnetic"}, "notes_on_the_results": {"notes": ["Every transition is moved up by 1.61 eV, which makes the least direct gap 3.18 eV, as in HSE06. That is also its band gap.", "The transition across r²SCAN+rVV10's least direct gap, at the zone-boundary point k = (0.5, 0.5, 0.5), is forbidden or nearly so: its Kane energy 2|p|²/m is under 0.01 eV. The first transition at that point whose mean Kane energy is 1 eV or more lies 1.83 eV higher.", "Direct absorption that is under 1 per μm, but can still matter in a thick piece, begins at the least direct gap of 3.18 eV.", "Some polarisation reaches 1 per μm at 3.48 eV, but from 3.55 to 4.25 eV none does, and only at 4.64 eV do they all. The first polarisation lies at 31° from a and the last at 35° from c, 25° apart. In between, the strongest absorption falls back to 0.00 per μm, at 3.84 eV.", "Up to 10 eV, the mean ε₂, smoothed, has peaks of 4.2 at 5.3 eV, 3.2 at 6.3 eV, 4.5 at 7.5 eV and 2.9 at 8.6 eV.", "Sunlight (AM1.5G) offers 1.1 mA/cm² above the band gap of 3.18 eV, of which a film 500 nm thick on a mirror, with no reflection at its front, absorbs 0.1. With only the radiative loss of a perfect absorber with that gap, a film's efficiency would be 0.3%. That is as uncertain as the absorption near the edge.", "The shift exceeds the gap that it corrects, so the strength of the absorption near the edge is uncertain. Where that absorption is strong, the index is uncertain too, even at long wavelengths. In a magnet one shift for all transitions is crude, and those within an ion's own shell, which colour many such crystals, are missing. Local fields would lower the index and the absorption most for light polarised perpendicular to its chains.", "A weaker band lies below the main absorption, and the onset at 1 per μm may be either's.", "The remaining notes are on the crystal's structure and ground state.", "The crystal's relaxation moved far from the starting structure.", "Its volume ends 7% smaller than in the measured structure from which it began. The calculation leaves out thermal and zero-point expansion."]}, "run_times": {"this_property": ["HSE06 single point with band energies (62 atoms, 12 k-points, bands at 3 k-points, spin-polarised): 1.9 min on 32 vCPUs (AMD EPYC).", "r²SCAN+rVV10 single point with independent-particle optics, 2 runs (62 atoms, 72 k-points, spin-polarised): 4.6 min (1 k-point for the optics, 93 empty bands) and 60 min (172 empty bands) on 16 vCPUs (AMD EPYC).", "Together these used 18 vCPU-hours."]}}